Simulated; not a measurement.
{"formula": "ZrTe6Cl6", "space_group": "Pbcm", "property": "orbital make-up of the electronic states", "method": {"name": "r²SCAN+rVV10, with Löwdin's projections of the states", "program": "our DFT code", "known_error": "In our tests on 61 crystals, our DFT code and VASP agreed within 0.05 eV on a centre and 1 point on a share nine times in ten, but another choice of orbitals often changes a share by 10 to 60% of itself, and typically moves a centre by 0.1 eV, or by 0.3 for an early metal's d and 0.7 for a metal's p."}, "notes": ["Our DFT code projects the states on free atoms' orbitals, made orthogonal by Löwdin's method, and our own script averages over energy, so counts and shares are approximate.", "A shell's centre is the mean energy of the middle 80% of its filled states, over all its element's atoms, and its marks are the means around their 10% and 90% points. Its count includes its share of the bonds, so a formally empty shell has one too.", "Energies are from the valence-band top, and states are counted down to −17 eV. A shell may have gaps between its marks, so its centre is a mean and needn't be a level. Weight in a distant band can pull a mark far out, and the centre too.", "The shares of the highest filled and the lowest empty state are means over any states that are degenerate with them. Those within 0.3 eV can differ, since a flatter band nearby can outweigh that state.", "The rest of the states lies in shells that aren't named, such as most elements' outer s, or in no orbital, as between the atoms. Most metals' empty p shells aren't projected on, so their neighbours' counts and shares take in part of that weight.", "These states are calculated without spin–orbit coupling, which would split Te 5p.", "The remaining notes are on the crystal's structure and ground state.", "The gap in r²SCAN+rVV10 is typically 20 to 30% too narrow, by our tests."], "structure": {"cell": {"a": 10.952, "b": 10.947, "c": 13.171}, "sites": [["Zr", "4d", 0.2372, 0.2017, 0.25], ["Te", "4c", 0.5167, 0.25, 0], ["Te", "4d", 0.2296, 0.7636, 0.25], ["Te", "8e", 0.1138, 0.6297, 0.5251], ["Te", "8e", 0.3203, 0.5988, 0.1011], ["Cl", "4d", 0.0668, 0.0566, 0.25], ["Cl", "4d", 0.4135, 0.3379, 0.25], ["Cl", "8e", 0.1428, 0.1695, 0.6173], ["Cl", "8e", 0.3426, 0.0739, 0.1187]], "relaxed_in": "r²SCAN+rVV10", "starting_structure": "a measured one from the Crystallography Open Database"}, "values": {"filled_shells": {"Zr 4d": {"electrons_per_atom": 2.4, "centre_eV": null, "lower_mark_eV": null, "upper_mark_eV": -2.4}, "Te 5s": {"electrons_per_atom": 1.9, "centre_eV": -10.97, "lower_mark_eV": -13.5, "upper_mark_eV": -6.3}, "Te 5p": {"electrons_per_atom": 3.8, "centre_eV": -2.72, "lower_mark_eV": null, "upper_mark_eV": -0.4}, "Cl 3p": {"electrons_per_atom": 5.5, "centre_eV": -2.75, "lower_mark_eV": -4.2, "upper_mark_eV": -1.6}}, "shares_within_0.3_eV_of_the_valence_band_top_percent": {"Te 5p": 87, "Cl 3p": 10, "Zr 4d": 1, "Te 5s": 1, "the rest": 2}, "shares_within_0.3_eV_of_the_conduction_band_bottom_percent": {"Te 5p": 81, "Cl 3p": 5, "Zr 4d": 5, "Te 5s": 5, "the rest": 5}, "shares_of_the_highest_filled_state_percent": {"Te 5p": 81, "Cl 3p": 16, "Zr 4d": 1, "the rest": 2}, "shares_of_the_lowest_empty_state_percent": {"Te 5p": 78, "Zr 4d": 7, "Te 5s": 5, "Cl 3p": 4, "the rest": 6}}, "ground_state": {"method": "r²SCAN+rVV10", "program": "our DFT code", "energy_above_hull_meV_per_atom": 0, "magnetic_order": "none"}, "notes_on_the_results": {"notes": ["Part of Zr 4d lies far down, among the s bands, which pull its lower mark down to −13.2 eV, and can pull its centre too, which comes out at −4.41 eV, so neither is given as a value.", "Part of Te 5p lies far down, among the s bands, which pull its lower mark down to −6.6 eV, so that isn't given as a value."]}, "run_times": {"this_property": ["Our DFT code, r²SCAN+rVV10 single point with density of states (52 atoms, 3×3×3 k-mesh, 5×5×5 k-mesh for the density of states): 6.0 min on 16 vCPUs (Intel Xeon)."]}}